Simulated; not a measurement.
{"formula": "Nb3SI3Br3Cl", "space_group": "P3m1", "property": "refractive index and optical absorption", "method": {"name": "r²SCAN+rVV10 by independent particles, moved to HSE06's gap, without excitons, local fields, phonons or spin–orbit coupling", "program": "dft", "known_error": "In our tests on 54 crystals with direct gaps over 1.2 eV, it missed the refractive index measured below the gap by 3% on average, while Abbe numbers were about a quarter too high, and absorption near the edge was often only half the measured."}, "notes": ["Local fields would lower the index and the absorption most for light polarised perpendicular to its layers. In our tests on four layered semiconductors, that index less the one within the layers was 0.2 to 0.6 too high, so a large birefringence may be half the real one, and a small one many times too small or of the wrong sign. If p, d or f levels of I form a band edge, spin–orbit coupling mixes them, which can brighten a weak or forbidden transition, though not one that parity forbids.", "The onsets share the error of HSE06's gap. We have no test on such crystals, and in our tests on other compounds of early transition metals HSE06 was usually wider than the measured gap, mostly an edge of absorption, by 0.4 to 1.0 eV."], "caution": "Some of these results are doubtful; see the notes after them.", "structure": {"cell": {"a": 7.301, "c": 6.553}, "sites": [["Nb", "3d", 0.1325, 0.8675, 0], ["S", "1a", 0, 0, 0.2601], ["I", "3d", 0.5026, 0.4974, 0.2486], ["Br", "3d", 0.8321, 0.1679, 0.7434], ["Cl", "1b", "1/3", "2/3", 0.8202]], "relaxed_in": "r²SCAN+rVV10", "starting_structure": "a calculated one from the Open Quantum Materials Database"}, "values": {"refractive_index_at_long_wavelengths": 2.8, "electronic_permittivity": 7.84, "refractive_index_at_589_nm": 2.78, "refractive_index_at_589_nm_by_polarisation": {"across c": 2.64, "along c": 3.05}, "birefringence_at_long_wavelengths": 0.49, "birefringence_at_589_nm": 0.409, "abbe_number": null, "onset_of_direct_absorption_at_1_per_μm_eV": 1.51, "onset_above_band_gap_eV": 0.0, "onset_of_direct_absorption_at_10_per_μm_eV": 1.67, "direct_absorption_at_589_nm_per_μm": 18, "efficiency_of_an_ideal_solar_cell_0.5_μm_thick_by_direct_absorption_percent": 31.8}, "ground_state": {"method": "r²SCAN+rVV10", "program": "dft", "energy_above_hull_meV_per_atom": 32, "magnetic_order": "none"}, "notes_on_the_results": {"notes": ["Every transition is moved up by 0.59 eV, which makes the least direct gap 1.51 eV, as in HSE06. That is also its band gap.", "The transition across r²SCAN+rVV10's least direct gap, at Γ, is weak: its Kane energy 2|p|²/m is 0.06 eV, as a mean over polarisations (0.10 across c and 0.00 along c). That is summed over the 2 transitions within about 0.03 eV of the lowest. The first transition at that point whose mean Kane energy is 1 eV or more lies 1.15 eV higher.", "The polarisations' onsets lie close together: their spread, from where one reaches 1 per μm to where all do, is 0.03 eV.", "Up to 9 eV, the mean ε₂, smoothed by 0.1 eV, has 5 peaks, of which the lowest in energy and the most prominent are 5.0 at 1.8 eV, 5.5 at 2.7 eV, 7.7 at 3.8 eV and 6.7 at 6.3 eV.", "Light of 589 nm lies above the direct gap, so the index there is the real part of a complex one, which we haven't tested and which can change fast with the wavelength. The mean index rises by 0.6998 from 656 to 486 nm, for an Abbe number of 2.5, which doesn't count, since the crystal absorbs at or near those wavelengths.", "Sunlight (AM1.5G) offers 28.5 mA/cm² above the band gap of 1.51 eV, of which a film 500 nm thick on a mirror, with no reflection at its front, absorbs 28.3. With only the radiative loss of a perfect absorber with that gap, a film's efficiency would be 31.8%.", "Spin–orbit coupling, which is left out, narrows the least direct gap by 0.16 eV, and may move the onsets by as much.", "The remaining notes are on the crystal's structure and ground state.", "At its size, the gap in r²SCAN+rVV10 is typically 20 to 40% too narrow, by our tests, and can be under half the real one."]}, "run_times": {"this_property": ["HSE06 single point with band energies (11 atoms, 4×4×4 k-mesh, bands at 4 k-points): 1.9 min on 16 vCPUs (Intel Xeon).", "r²SCAN+rVV10 single point with independent-particle optics (11 atoms, 150 k-points, 132 bands, k·p interpolation between the k-points): 64 s on 4 vCPUs (AMD EPYC).", "r²SCAN+rVV10 single point with independent-particle optics (11 atoms, 150 k-points, 1 k-point for the optics, 33 empty bands): 40 s on 4 vCPUs (AMD EPYC).", "Together these used 38 vCPU-minutes."]}}